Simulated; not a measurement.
{"formula": "Cu2SnS3", "space_group": "Cc", "property": "a calculation that gave no result", "of": {"calculation": "a core-hole calculation", "settings": {"element": "Sn", "functional": "hse06"}}, "method": {"name": "a core-hole calculation in HSE06, for the crystal as relaxed in r²SCAN", "program": "dft"}, "notes": ["The remaining notes are on the crystal's structure and ground state.", "r²SCAN puts Cu's and Ag's filled d levels too high, so such a compound's gap is typically 0.6 to 1.1 eV too narrow, and can close."], "structure": {"cell": {"a": 6.642, "b": 11.503, "c": 6.664, "beta": 109.65}, "sites": [["Cu", "4a", 0, 0.0816, 0], ["Cu", "4a", 0.0091, 0.2478, 0.4991], ["Sn", "4a", 0.0205, 0.4071, 0.0164], ["S", "4a", 0.3707, 0.0904, 0.1166], ["S", "4a", 0.3752, 0.2608, 0.6348], ["S", "4a", 0.4056, 0.4154, 0.135]], "relaxed_in": "r²SCAN", "starting_structure": "a measured one from the Crystallography Open Database"}, "ground_state": {"method": "r²SCAN", "program": "dft", "energy_above_hull_meV_per_atom": 19, "magnetic_order": "none"}, "notes_on_the_results": {"notes": ["The DFT code gave no binding energy for this hole."]}, "run_times": {"this_calculation": ["HSE06 single point (12 atoms, 108 k-points): 3.2 min on 16 vCPUs (AMD EPYC).", "HSE06 ΔSCF core-level binding energy from a ground state and a spin-polarised core-hole run (36 atoms, 36 k-points): 58 min on 32 vCPUs (Intel Xeon).", "Together these used 32 vCPU-hours."]}}